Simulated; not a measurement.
{"formula": "C11H17CdCl2N3", "space_group": "P-1", "property": "band gap", "method": {"name": "HSE06, without phonons or spin–orbit coupling, but for the values that name the coupling", "program": "dft", "known_error": ""}, "notes": ["Coordinates of k are in the reciprocal axes of the conventional cell."], "structure": {"cell": {"a": 7.521, "b": 8.781, "c": 11.745, "alpha": 98.36, "beta": 104.83, "gamma": 110.72}, "sites": [["N", "2i", 0.0483, 0.4179, 0.3204], ["N", "2i", 0.0463, 0.7116, 0.2731], ["N", "2i", 0.3353, 0.7726, 0.1109], ["H", "2i", -0.0204, 0.8173, 0.0635], ["H", "2i", 0.0754, 0.108, 0.7353], ["H", "2i", 0.0547, 0.6428, 0.9693], ["H", "2i", 0.0653, 0.9263, 0.5736], ["H", "2i", 0.0925, 0.0327, 0.138], ["H", "2i", 0.1821, 0.2518, 0.34], ["H", "2i", 0.212, 0.3394, 0.6788], ["H", "2i", 0.1877, 0.9691, 0.3389], ["H", "2i", 0.2592, 0.7515, 0.921], ["H", "2i", 0.2407, 0.5622, 0.9649], ["H", "2i", 0.3446, 0.8482, 0.5515], ["H", "2i", 0.3642, 0.5913, 0.6129], ["H", "2i", 0.3465, 1.0028, 0.075], ["H", "2i", 0.3618, 0.1147, 0.7793], ["H", "2i", 0.4029, 0.1028, 0.9336], ["H", "2i", 0.4201, 1.0055, 0.2301], ["H", "2i", 0.4274, 0.2973, 0.8978], ["Cd", "2i", 0.2859, 0.6069, 0.2539], ["C", "2i", 0.0582, 0.281, 0.3517], ["C", "2i", 0.0952, 0.3789, 0.6935], ["C", "2i", 0.0608, 0.8768, 0.2599], ["C", "2i", 0.0799, 0.8177, 0.601], ["C", "2i", 0.1, 0.5374, 0.6659], ["C", "2i", 0.1002, 0.9116, 0.1435], ["C", "2i", 0.2145, 0.6763, 0.9841], ["C", "2i", 0.2351, 0.7739, 0.5884], ["C", "2i", 0.2462, 0.631, 0.6216], ["C", "2i", 0.308, 0.9307, 0.1409], ["C", "2i", 0.4509, 0.1828, 0.874], ["Cl", "2i", 0.3534, 0.379, 0.1451], ["Cl", "2i", 0.4126, 0.2099, 0.5651]], "relaxed_in": "r²SCAN+rVV10", "starting_structure": "a measured one from the Crystallography Open Database"}, "values": {"band_gap_eV": 3.56, "gap_type": "direct", "valence_top_at": "zone-boundary point k = (−0.5, 0.5, 0.5)", "conduction_bottom_at": "zone-boundary point k = (−0.5, 0.5, 0.5)", "least_direct_gap_eV": 3.56, "band_gap_with_spin_orbit_eV": 3.56}, "ground_state": {"method": "r²SCAN+rVV10", "program": "dft", "energy_above_hull_meV_per_atom": 161, "band_gap_eV": 2.51, "magnetic_order": "none"}, "notes_on_the_results": {"notes": ["The valence bands are as high at the zone-boundary point k = (0.5, −0.5, 0), to within 0.01 eV.", "Spin–orbit coupling doesn't change the gap in r²SCAN on this structure, and so is taken not to change HSE06's.", "The remaining notes are on the crystal's structure and ground state.", "Its volume ends 6% smaller than in the measured structure from which it began. The calculation leaves out thermal and zero-point expansion."]}, "run_times": {"this_property": ["HSE06 single point with band energies (68 atoms, 18 k-points, bands at 6 k-points): 87 s on 32 vCPUs (Intel Xeon).", "r²SCAN single point, 2 runs (68 atoms): 17 s (18 k-points) and 42 s (60 k-points) on 16 vCPUs (Intel Xeon).", "r²SCAN single point with band energies, 3 runs (68 atoms, 18 k-points): from 24 s (bands at 15 k-points) to 32 s (bands at 96 k-points) on 16 vCPUs (Intel Xeon), summing to 81 s.", "r²SCAN+SOC single point with band energies (68 atoms, 18 k-points, with a search for the band edges over many further k-points): 42 s on 16 vCPUs (Intel Xeon).", "Together these used 95 vCPU-minutes.", "Of these, the runs added for a study of the band edges with spin–orbit coupling (methods run: r²SCAN, r²SCAN+SOC) used 49 vCPU-minutes.", "A calculation may also rest on runs that weren't added for it."]}}